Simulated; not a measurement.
{"property": "core-level binding energies and their shifts (XPS)", "surface": "α-cristobalite SiO₂(101) with 4.9 single silanols per nm²", "species": "What this step leaves on the surface.", "step": "First ligand exchange, on α-cristobalite SiO₂(101) with 4.9 single silanols per nm²: MgCp₂ binds at O–H and loses Cp as CpH", "equation": "O–H* + MgCp₂ → O–Mg(C₅H₅)* + CpH", "notation": "A star marks what is bound to the surface. Cp is cyclopentadienyl.", "molecules": ["MgCp₂, bis(cyclopentadienyl)magnesium", "CpH, cyclopentadiene"], "structure_from": "r²SCAN+rVV10 in our DFT code relaxed it, after a search with a learned potential. In that functional the step's energy is -0.81 eV, where a negative one is downhill. That doesn't show that the step occurs, and the product may have lower forms.", "series": ["Core levels after a step on several surfaces: MgCp₂ binds at X–H and loses Cp as CpH, changing the surface", "Core levels after a step on α-cristobalite SiO₂(101) with 4.9 single silanols per nm²: M(C₅H₅)₂ binds at O–H and loses Cp as CpH, changing the central atom M", "Core levels after a step on α-cristobalite SiO₂(101) with 4.9 single silanols per nm²: MgL₂ binds at O–H and loses L as HL, changing the ligand L", "Core levels after a step on α-cristobalite SiO₂(101) with 4.9 single silanols per nm²: MgCp₂ loses one Cp after another, the first as it arrives from the gas, changing the number of ligands already lost"], "slab": "The slab was cut from the bulk crystal, with two sheets of tetrahedra. Its lowest layers are held at the bulk's places, and their cut bonds are capped with H. Its top was annealed with the learned potential PET-MAD-S 1.6, and r²SCAN+rVV10 then chose among several forms. Here its cell has 64 O, 32 Si, 20 H, Mg and 5 C in all, on 1.63 nm², which makes 0.61 of the added species per nm².", "definition": "A binding energy is the energy that takes one electron out of that atom's core shell, with the other electrons relaxed and the nuclei held, as in the main line of an X-ray photoelectron spectrum (XPS). It counts from the clean face's vacuum level, with the substrate's own lines held where they are on the clean face, as spectra are aligned in practice. A measured spectrum counts from the sample's Fermi level, and so lies several eV lower, so it's the distances between the lines here, the substrate's included, that compare with one. A shift is this line less the other, so that a positive one is a higher binding energy. Its initial-state part is the change in the depth of the shell's Kohn–Sham level without a hole, and its final-state part is the rest, which is negative where the hole is better screened. Satellites, multiplets and vibrations are left out.", "method": "Plane-wave PAW DFT in VASP 6.6.1, in r²SCAN, HSE06 and PBEsol, all on that one structure, with a cutoff of 450 eV, real-space projectors, Gaussian smearing of 0.05 eV, the Γ point, and the Coulomb kernel cut off across the vacuum. The PAW files are O, Si_GW, H, Mg_GW and C. Each energy is the difference of two self-consistent total energies, with and without the hole (ΔSCF). The hole is spherical and has no spin, and the rest of the core is frozen. The runs have no spin. The electron leaves the slab. Our own classical correction turns the thin slab, with a hole in every cell, into a thick solid with one hole. It treats the hole as a charge in a layered dielectric (after Komsa and Pasquarello, Phys. Rev. Lett. 110, 095505, 2013), whose permittivity is the slab's own answer to a field in r²SCAN. With a hole the bands' fillings are held, with few or no empty bands, so VASP's warnings of too few bands and of their order are expected. The energy is minimised until a step gains under 3 meV, or for at most 16 steps (twice, if those still gain over 30), in PBEsol from the ground state's orbitals, and then in each other functional from the last one's. That aims at the state which grows out of the ground state, though where the hole pulls an empty level down, electrons can drift into it. Charges are Bader's, from critic2, and count the hole's own. They're only a rough guide to a shift, since a hole makes its atom's basin swell, and the border between two atoms of one element moves easily. So a species' gain of Bader electrons overstates what the hole draws from the slab, most of all where its atom is bonded to the surface. A bond here is a distance within about 0.4 Å of the sum of two covalent radii.", "scale": "The calculation gives only differences, so each functional is made to match one measured line of each element, which no shift depends on: Mg 2p3/2 at 49.5 eV from the Fermi level in magnesium (as given by the X-Ray Data Booklet), with HSE06 made to match r²SCAN on MgCp2 gas instead; C 1s at 290.84 eV in CH4 gas (as given by Wang and Chong, 2025); O 1s at 539.9 eV in H2O gas (as given by Ozaki et al., 2016); Si 2p3/2 at 107.1 eV in SiH4 gas (our estimate from the 107.3 eV that Ozaki et al., 2016 give for Si 2p, which we take for the doublet's centre). ", "known_errors": "Our lab check was on OH, water and small molecules on oxides, half of them on TiO₂. r²SCAN missed 14 measured shifts between two lines of one element in one sample by 0.30 eV on average, or 11% of their mean size (HSE06 by 0.31 eV and PBEsol by 0.29 eV), and by 1.1 at most, and had the right sign in 14 of the 14 of 0.2 eV or more. It missed 4 distances between lines of unlike elements by 0.34 eV on average, or 0.16% (HSE06 by 0.26 eV and PBEsol by 0.53 eV), and by 0.5 at most. That met our own marks. It had no case like this one, with such a species on this sort of substrate, so these values' errors may be larger. The scale of Mg is set in a metallic crystal, and carries over to other materials less well. On such scales r²SCAN's binding energies of gases were off from measurements by -0.1 to +0.1 eV for Sn, -1.2 to -0.3 eV for Ti, -1.1 to -0.3 eV for Cr, +0.3 to +0.4 eV for Fe and +0.2 to +0.9 eV for Co (at most 0.3%), and no other element was tested. A distance between such a line and another element's has that error too, and shifts between like compounds should be surer. On the molecules by which we chose the PAW files, r²SCAN's shifts differed on average from those of all-electron PySCF, whose whole core relaxes, by 0.29 eV for Mg (12%; 4 molecules; 0.07 eV in the final-state part alone), 0.05 eV for C (1%; 10 molecules; 0.03 eV in the final-state part alone), 0.03 eV for O (2%; 8 molecules; 0.05 eV in the final-state part alone) and 0.18 eV for Si (7%; 6 molecules; 0.11 eV in the final-state part alone). In tests on a few insulators and semiconductors, a line moved by 0.03 eV on average and 0.16 at most with the holes twice as far apart, at the same coverage (21 holes, in PBEsol); by 0.03 eV on average and 0.10 at most with a thicker slab (9 holes, in PBEsol); by 0.01 eV on average and 0.08 at most with a finer k-mesh (15 holes, in PBEsol); by 0.03 eV on average and 0.13 at most with a cutoff of 600 eV and exact projectors (9 holes, in r²SCAN). Between our thin slabs of one compound, the distance of the substrate's own lines from each other varies by up to about 0.4 eV (0.7 in SrTiO₃). No shift of a surface species from a free molecule was checked against measurements, and such a one also has the error of the face's vacuum level. The lines are for this coverage, and include the field of the species in the other cells. In three PBEsol tests outside metals, a quarter of the coverage moved a line by 0.14 to 0.37 eV, or 14 to 27% of the species' change to the vacuum level. A line also depends on its structure: bonds 0.02 Å shorter moved one molecule's Hf 4f by 0.22 eV.", "substrate": {"about": "Its own lines are of a hole on one atom near the clean slab's middle, which is only 4 Å under its outermost atoms, moved by their initial-state shifts to the mean of that element's atoms there.", "binding_energy_eV": {"Si 2p3/2": {"r²SCAN": 108.64, "HSE06": 108.69, "PBEsol": 108.4}, "O 1s": {"r²SCAN": 537.97, "HSE06": 537.95, "PBEsol": 537.94}}, "electronic_permittivity_in_the_slab's_middle_in_r²SCAN": 2.2, "change_of_the_vacuum_level_from_the_clean_face's_in_r²SCAN_eV": 0.03}, "lines": [{"line": "Mg 2p3/2", "atom": "Mg1", "which_is": "Mg in C5H5Mg, bonded to 5 C, and to 2 O of the surface", "atoms_like_it_with_itself": 1, "bond_lengths_ang": {"C": [2.32, 2.32, 2.32, 2.34, 2.34], "surface O": [1.9, 2.09]}, "height_over_the_clean_face's_outermost_heavy_atom_ang": 0.9, "binding_energy_eV": {"r²SCAN": 56.48, "HSE06": 56.56, "PBEsol": 56.31}, "shifts": [{"from": "free MgCp2's Mg bonded to 10 C", "eV": {"r²SCAN": -0.18, "HSE06": -0.1, "PBEsol": -0.19}, "initial-state_part_in_r²SCAN_eV": 0.12, "final-state_part_in_r²SCAN_eV": -0.3}], "in_r²SCAN": {"bader_charge_without_and_with_the_hole_e": [1.67, 2.21], "species'_gain_of_bader_electrons_with_the_hole": 0.18, "correction_for_the_hole's_images_already_included_eV": 2.22}}, {"line": "C 1s", "atom": "C2", "which_is": "C in C5H5Mg, bonded to H, 2 C and Mg", "atoms_like_it_with_itself": 5, "bond_lengths_ang": {"H": [1.08], "C": [1.42, 1.42], "Mg": [2.32]}, "height_over_the_clean_face's_outermost_heavy_atom_ang": 3.1, "binding_energy_eV": {"r²SCAN": 289.58, "HSE06": 289.64, "PBEsol": 289.68}, "shifts": [{"from": "free MgCp2's C bonded to H, 2 C and Mg", "eV": {"r²SCAN": -0.39, "HSE06": -0.37, "PBEsol": -0.4}, "initial-state_part_in_r²SCAN_eV": 0.07, "final-state_part_in_r²SCAN_eV": -0.46}], "in_r²SCAN": {"bader_charge_without_and_with_the_hole_e": [-0.21, -1.27], "species'_gain_of_bader_electrons_with_the_hole": 0.06, "range_of_the_like_atoms'_initial-state_shifts_from_this_one_eV": [-0.05, 0.06], "correction_for_the_hole's_images_already_included_eV": 2.35}}, {"line": "O 1s", "atom": "O3", "which_is": "surface O bonded to H and Si, and to Mg of the species", "atoms_like_it_with_itself": 1, "bond_lengths_ang": {"H": [0.96], "Si": [1.67], "species Mg": [2.09]}, "height_over_the_clean_face's_outermost_heavy_atom_ang": 0.0, "binding_energy_eV": {"r²SCAN": 539.7, "HSE06": 539.68, "PBEsol": 539.59}, "shifts": [{"from": "the substrate's own line", "eV": {"r²SCAN": 1.73, "HSE06": 1.73, "PBEsol": 1.65}, "initial-state_part_in_r²SCAN_eV": 1.35, "final-state_part_in_r²SCAN_eV": 0.38}], "in_r²SCAN": {"bader_charge_without_and_with_the_hole_e": [-1.46, -0.97], "correction_for_the_hole's_images_already_included_eV": 2.11}}, {"line": "O 1s", "atom": "O4", "which_is": "surface O bonded to Si, and to Mg of the species", "atoms_like_it_with_itself": 1, "bond_lengths_ang": {"Si": [1.59], "species Mg": [1.9]}, "hydrogen_bonds": ["accepted from O, 2.14 Å from the H"], "height_over_the_clean_face's_outermost_heavy_atom_ang": -0.4, "binding_energy_eV": {"r²SCAN": 536.15, "HSE06": 536.1, "PBEsol": 536.23}, "shifts": [{"from": "the substrate's own line", "eV": {"r²SCAN": -1.82, "HSE06": -1.85, "PBEsol": -1.71}, "initial-state_part_in_r²SCAN_eV": -1.49, "final-state_part_in_r²SCAN_eV": -0.33}], "in_r²SCAN": {"bader_charge_without_and_with_the_hole_e": [-1.6, -0.88], "correction_for_the_hole's_images_already_included_eV": 2.05}}], "agreement_of_the_functionals": {"shifts_whose_sign_they_agree_on": 3, "shifts_whose_sign_they_disagree_on": 0, "other_shifts_within_0.1_eV_of_zero_in_one_or_more": 1, "their_mean_span": "0.09 eV, or 8% of the shifts' mean size"}, "clean_face's_top_atoms'_binding_energies_in_r²SCAN_eV": ["O bonded to H and Si, 0.3 Å deep: 538.52", "O bonded to 2 Si, 1.3 Å deep: 538.13", "O bonded to 2 Si, 1.9 Å deep: 538.04", "O bonded to 2 Si, 2.9 Å deep: 537.98"], "structure": {"about": "In Å, with z along the outward normal. The atoms with lines are numbered, and the rest of the species and the slab's nearest atoms follow.", "cell_ang": [[12.857, 0.0, 0.0], [-2.052, 12.692, 0.0], [0.0, 0.0, 22.0]], "atoms": ["Mg1 0.00 0.00 0.00", "C2 -0.72 -0.06 2.21", "O3 1.79 0.67 -0.85", "O4 -1.31 0.50 -1.28", "C 1.25 -1.09 1.65", "C 0.18 -1.94 1.26", "C -1.03 -1.30 1.62", "C 0.70 0.07 2.23", "H 2.30 -1.33 1.56", "H 0.28 -2.91 0.79", "H -2.03 -1.69 1.45", "H -1.43 0.66 2.59", "H 1.25 0.90 2.65", "H 2.52 0.27 -0.36", "Si -1.62 -0.27 -2.63", "Si 2.14 1.33 -2.34", "H -1.69 2.59 -0.98", "O 0.81 2.15 -2.68", "O -1.12 0.68 -3.88", "O -0.81 -1.68 -2.72", "O 2.38 0.15 -3.41", "O 3.43 2.29 -2.21", "O -3.16 -0.71 -2.91", "O 2.32 -2.89 -1.16", "H 3.24 -2.87 -0.85", "O -1.88 3.54 -0.95", "Si -0.36 2.10 -3.82"]}, "run_times": ["the ground state of a slab in VASP, in PBEsol and then r²SCAN and then HSE06, with its answer to a field (122 atoms): 1,278 s on 16 vCPUs (AMD EPYC).", "a core hole of a slab in VASP, in PBEsol and then r²SCAN and then HSE06, 4 runs (122 atoms): 609 to 1,871 s each on 16 vCPUs (AMD EPYC)."]}